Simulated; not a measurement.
{"formula": "Al(OH)2I·2H2O", "space_group": "C2/c", "property": "surface energy and band edges", "of": {"face": "(1 0 0)", "termination": "half a plane of H, with H at 0.18 Å beneath it as cut"}, "method": {"name": "r²SCAN+rVV10 on a slab, with HSE06 for the band edges that are marked so", "program": "dft", "known_error": "In our tests on ten faces, ionisation energies were on average 0.4 eV off in HSE06 and 0.8 in r²SCAN, and up to 1.1 and 1.7 too low (MgO), and seven faces' affinities 0.3 and 0.4 eV off on average, and up to 0.9 and 1.2; the surface energy is untested."}, "notes": ["The band edges are the crystal's own, and leave out the face's states in the gap.", "Layers, chains or molecules can stay where the learned potential left them, with forces under the limit, so the outer atoms' moves are unsure.", "The cut leaves half of one plane on each side, and a face that ends in a whole plane can have very different values.", "The cut breaks only hydrogen bonds, 11.5 H···I (2.57 to 2.61 Å) per nm², for the two new faces together.", "The slab is bare and stoichiometric. A learned potential (PET-OMat) chose its cut and starting positions, from which r²SCAN+rVV10 relaxed it, with its middle held. A reconstruction may have been missed.", "The remaining notes are on the crystal's structure and ground state.", "The gap in r²SCAN+rVV10 is typically 20 to 30% too narrow, by our tests.", "With spin–orbit coupling a gap in r²SCAN+rVV10 is usually too narrow, so it needn't be nearer the real one than the gap without."], "caution": "Some of these results are doubtful; see the notes after them.", "structure": {"cell": {"a": 9.546, "b": 13.448, "c": 5.171, "beta": 121.73}, "sites": [["Al", "4e", 0, 0.0489, 0.25], ["O", "8f", 0.122, 0.0396, 0.6691], ["O", "8f", 0.1388, 0.1605, 0.2744], ["H", "8f", 0.0899, 0.2127, 0.1188], ["H", "8f", 0.2239, 0.0721, 0.8126], ["H", "8f", 0.2455, 0.1457, 0.2998], ["I", "4e", 0, 0.6468, 0.25]], "relaxed_in": "r²SCAN+rVV10", "starting_structure": "a measured one from the Crystallography Open Database", "slab": {"atoms": 120, "thickness_A": 20.3, "surface_cell": {"a": 5.17, "b": 13.45, "gamma": 90.0}}}, "values": {"surface_energy_J_per_m2": 0.28, "ionisation_energy_eV": 5.89, "electron_affinity_eV": 1.03, "ionisation_energy_hse06_eV": 6.26, "electron_affinity_hse06_eV": 0.73, "gap_at_face_eV": 4.46, "filled_surface_states_above_valence_top_eV": 0.26, "empty_surface_states_below_conduction_bottom_eV": 0.14, "tensile_surface_stress_averaged_over_directions_N_per_m": 0.1, "outer_atoms_move_out_from_slab_middle_A": {"H": -0.07}}, "ground_state": {"method": "r²SCAN+rVV10", "program": "dft", "energy_above_hull_meV_per_atom": 0, "magnetic_order": "none"}, "notes_on_the_results": {"notes": ["The lowest of the face's empty states lies only 1.17 eV under the vacuum level, and so may reach well outside the face.", "The values leave out spin–orbit coupling, which takes the crystal's gap from 4.86 to 4.62 eV, and can move both band edges."]}, "run_times": {"this_property": ["The learned potential PET-OMat, first guess at the structure, which DFT may not use (24 atoms): 10 s on 4 vCPUs (AMD EPYC).", "The learned potential PET-OMat, screening and relaxations of candidate slabs, 3 runs (at most 128 atoms): from 3.2 min (1 face) to 13 min (13 faces) on 16 vCPUs (AMD EPYC), summing to 20 min.", "r²SCAN+rVV10 relaxation in a fixed cell, 6 runs (8 k-points, cell with vacuum): from 18 s (48 atoms, 6 steps) to 44 s (72 atoms, 11 steps) on 16 vCPUs (AMD EPYC), summing to 3.1 min.", "r²SCAN+rVV10 single point, 9 runs (cell with vacuum): from 9 s (48 atoms, 6 k-points) to 38 s (120 atoms, 8 k-points) on 16 vCPUs (AMD EPYC), summing to 2.4 min.", "r²SCAN+rVV10 single point, 3 runs (24 atoms, 48 k-points): 12 to 14 s each on 4 vCPUs (AMD EPYC), summing to 39 s.", "r²SCAN+rVV10 single point with band energies, 3 runs (cell with vacuum): from 32 s (72 atoms, 12 k-points, bands at 29 k-points) to 56 s (120 atoms, 8 k-points, bands at 18 k-points) on 16 vCPUs (AMD EPYC), summing to 2.1 min.", "r²SCAN+rVV10 single point with band energies, 2 runs (24 atoms, bands at 1 k-point): 7 s (24 k-points) and 7 s (36 k-points) on 4 vCPUs (AMD EPYC).", "HSE06 single point with band energies (24 atoms, 24 k-points, bands at 2 k-points): 13 s on 16 vCPUs (AMD EPYC).", "HSE06 single point, 3 runs (cell with vacuum): from 29 s (48 atoms, 6 k-points) to 49 s (72 atoms, 3 k-points) on 16 vCPUs (AMD EPYC), summing to 2.0 min.", "Together these used 8.0 vCPU-hours.", "These runs were for 3 cuts of its faces together."]}}